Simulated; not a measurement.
{"formula": "FeGeIrO6", "space_group": "P-31c", "property": "band gap", "method": {"name": "HSE06, without phonons or spin–orbit coupling", "program": "dft", "known_error": "In our tests on 44 magnetic insulators of 3d metals, HSE06 missed the measured gap, mostly an edge of absorption, by 0.7 eV on average, and was usually too wide."}, "notes": ["The least direct gap is taken within one spin.", "HSE06's band edges were sought on its k-mesh, at points where the ground state's bands lie at or near their edges, and where its own levels pointed to a narrower gap. So a place that symmetry doesn't fix is usually taken from those bands, and is only rough.", "HSE06 with spin–orbit coupling isn't set up here for magnets.", "Spin–orbit coupling, which is left out, may change this gap.", "An atomic sphere holds only a third to three quarters of a 4d or 5d ion's spin.", "Coordinates of k are in the reciprocal axes of the conventional cell.", "The remaining notes are on the crystal's structure and ground state.", "The magnetic orders were compared without spin–orbit coupling, which is strong on Ir, and can change which is lowest.", "r²SCAN+U can choose the wrong magnetic order, or give one to a crystal that really has none."], "caution": "Some of these results are doubtful; see the notes after them.", "structure": {"cell": {"a": 4.969, "c": 8.597}, "sites": [["Fe", "2b", 0, 0, 0], ["Ge", "2c", "1/3", "2/3", 0.25], ["Ir", "2d", "2/3", "1/3", 0.25], ["O", "12i", 0.0095, 0.3496, 0.131]], "relaxed_in": "r²SCAN+U (U = 2.5 eV on Fe)", "starting_structure": "a calculated one from the Alexandria database"}, "values": {"band_gap_eV": 0.71, "gap_type": "indirect", "valence_top_at": "near k = (0.56, −0.28, 0.11)", "conduction_bottom_at": "Γ", "least_direct_gap_eV": 0.74, "least_direct_gap_at": "near k = (0.25, 0.25, 0)", "band_gap_with_spin_orbit_eV": null, "sizes_of_the_largest_moments_within_atomic_spheres_μB": {"Fe": 4.09, "Ir": 0.82}}, "ground_state": {"method": "r²SCAN+U", "program": "dft", "energy_above_hull_meV_per_atom": 86, "band_gap_eV": 0.0, "band_gap_with_spin_orbit_eV": 0.0, "magnetic_order": "ferrimagnetic"}, "notes_on_the_results": {"notes": ["Those differ slightly, which adds to the error of any difference between the runs, and can by itself fail a check.", "Both edges belong to the majority spin.", "HSE06's state is the lower of two that were found with the d or f orbitals filled differently, by 15 meV per atom.", "HSE06 can hold up moments and open a false gap in a compound of a 4d or 5d metal that is really a metal, as many ruthenates and molybdates are.", "The structure was relaxed as a metal's, since r²SCAN+U leaves it no gap.", "The remaining notes are on the crystal's structure and ground state.", "The Ir ions lie on a symmetry axis and, by a rough count from the net moment, may have their d level partly filled, and no run started from a Jahn–Teller distortion that alternates from ion to ion. So r²SCAN+U could have missed a gap that needs such a distortion, or an order of the orbitals or charges.", "The crystal comes out as a metal with its U, which suits insulators: a U favours moments, and an order of charges or orbitals that would open a gap can be missed.", "Spin–orbit coupling takes the ground state's density of states at the Fermi level from 0.17 to 0.12 per eV per atom."]}, "run_times": {"this_property": ["HSE06 single point with band energies, 3 runs (18 atoms, 96 k-points, spin-polarised): from 2.2 min to 2.7 min (both of those: bands at 7 k-points) on 16 vCPUs (AMD EPYC), summing to 7.3 min.", "PBEsol+U single point (18 atoms, 18 k-points, spin-polarised): 12 s on 4 vCPUs (AMD EPYC).", "PBEsol+U search for the lowest filling of the orbitals (18 atoms, 18 k-points, spin-polarised, light settings): 2.2 min on 4 vCPUs (AMD EPYC).", "PBEsol+U single point, 5 runs (18 atoms, 18 k-points, spin-polarised): 8 to 20 s each on 4 vCPUs (AMD EPYC), summing to 69 s.", "Together these used 2.2 vCPU-hours."]}}